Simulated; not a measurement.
{"formula": "LaAgAu", "space_group": "Immm", "property": "Mössbauer parameters", "of": {"nucleus": "197Au"}, "method": {"name": "r²SCAN", "program": "dft", "known_error": "Those of linear gold(I) were 11 to 38% too small, and those of square-planar gold(III) up to 1.9 mm/s off, most of all where the measured one is near zero."}, "notes": ["Spin–orbit coupling is left out, which can move the gradients at and beside Au. In our tests it moved some heavy elements' by next to nothing, and Bi's in Bi₂Se₃ by over half.", "The line was fitted to shifts from −1.47 to +2.45 mm/s, so one outside that range may be further off."], "caution": "The crystal's structure or ground state is in some doubt; see the notes after the results.", "structure": {"cell": {"a": 4.772, "b": 7.472, "c": 8.231}, "sites": [["La", "4g", 0, 0.2475, 0], ["Ag", "4i", 0, 0, 0.3356], ["Au", "4j", 0.5, 0, 0.1701]], "relaxed_in": "r²SCAN", "starting_structure": "a calculated one from the Alexandria database"}, "values": {"sites": {"Au": {"isomer_shift_mm_per_s": null, "quadrupole_splitting_mm_per_s": 3.32, "Vzz_1e21_V_per_m2": 31.3, "asymmetry": 0.09, "Vzz_axis": "along b"}}}, "ground_state": {"method": "r²SCAN", "program": "dft", "energy_above_hull_meV_per_atom": 25, "magnetic_order": "none"}, "notes_on_the_results": {"notes": ["The parameters are for atoms at rest. Velocities are for the γ ray of 77.3 keV. The splitting has the sign of eQVzz, for the ground level's tabulated quadrupole moment Q of +547 mb (Stone, IAEA, INDC(NDS)-0833, 2021).", "At Au the isomer shift comes out as +5.37 mm/s.", "By Löwdin's projections in the DFT code, Au's d orbitals hold 9.66 electrons, and dxy + dx²−y² − (dxz + dyz)/2 − dz² is −0.02, with z along the axis of Vzz. These counts move charge from anions to cations, so they compare only between sites with like neighbours, and to about 0.03 electron. A positive imbalance makes Vzz more positive, but uneven p orbitals, which aren't counted, often outweigh it.", "The isomer shift is against a source in Pt, from the density at the nucleus by a straight line that is fitted to the measured shifts of 12 sites. It misses those by nearly a fifth of their range, so the shift isn't given as a value.", "The remaining notes are on the crystal's structure and ground state.", "The crystal lies 25 meV per atom above another structure of this formula, one from our own calculations in space group P-62m."]}, "run_times": {"this_property": ["r²SCAN single point with electric field gradients (6 atoms, 2,880 k-points): 2.9 min on 4 vCPUs (Intel Xeon).", "r²SCAN single point with electric field gradients on a coarser k-mesh as a check (6 atoms, 1,296 k-points): 73 s on 4 vCPUs (Intel Xeon).", "r²SCAN single point (6 atoms, 576 k-points): 16 s on 4 vCPUs (AMD EPYC).", "Together these used 18 vCPU-minutes."]}}